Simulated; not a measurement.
{"formula": "Cs2AgScCl6", "space_group": "Fm-3m", "property": "band gap", "method": {"name": "HSE06, without phonons or spin–orbit coupling, but for the values that name the coupling", "program": "dft"}, "structure": {"cell": {"a": 10.376}, "sites": [["Cs", "8c", 0.25, 0.25, 0.25], ["Ag", "4a", 0, 0, 0], ["Sc", "4b", 0.5, 0.5, 0.5], ["Cl", "24e", 0.2604, 0, 0]], "relaxed_in": "r²SCAN+rVV10", "starting_structure": "a calculated one from the Materials Project"}, "values": {"band_gap_eV": 4.9, "gap_type": "indirect, but nearly direct", "valence_top_at": "L", "conduction_bottom_at": "Γ", "least_direct_gap_eV": 4.91, "least_direct_gap_at": "L", "band_gap_with_spin_orbit_eV": 4.87}, "ground_state": {"method": "r²SCAN+rVV10", "program": "dft", "energy_above_hull_meV_per_atom": 0, "band_gap_eV": 3.58, "magnetic_order": "none"}, "notes_on_the_results": {"notes": ["The gap with spin–orbit coupling is HSE06's, less the 0.03 eV that the coupling takes from the gap in r²SCAN on this structure."], "on_the_method": {"known_error": "In our tests on ten ionic halides to which it gave 4 to 6 eV, HSE06 was 1.1 to 2.6 eV narrower than the measured band gap."}}, "run_times": {"this_property": ["HSE06 single point with band energies (10 atoms, 3×3×3 k-mesh, bands at 3 k-points): 14 s on 16 vCPUs (AMD EPYC).", "r²SCAN single point, 2 runs (10 atoms): 3 s (3×3×3 k-mesh) and 8 s (5×5×5 k-mesh) on 4 vCPUs (Intel Xeon).", "r²SCAN single point with band energies, 2 runs (10 atoms, 3×3×3 k-mesh): 5 s (bands at 7 k-points) and 8 s (bands at 22 k-points) on 4 vCPUs.", "r²SCAN+SOC single point with band energies (10 atoms, 3×3×3 k-mesh, with a search for the band edges over many further k-points): 6 s on 16 vCPUs (AMD EPYC).", "Together these used 6.9 vCPU-minutes.", "Of these, the runs added for a study of the band edges with spin–orbit coupling (methods run: r²SCAN, r²SCAN+SOC) used 3.2 vCPU-minutes.", "A calculation may also rest on runs that weren't added for it."]}}